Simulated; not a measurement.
{"formula": "InP", "space_group": "F-43m", "property": "Pockels effect", "method": {"name": "r²SCAN perturbation theory for χ⁽²⁾, the Raman tensors and the Born charges, and r²SCAN+rVV10 finite displacements for the vibrations at Γ, in a clamped cell at 0 K and at low optical frequency", "program": "The DFT code, with our own scripts for combining those by Veithen, Gonze and Ghosez's formula", "known_error": "In our tests on three crystals whose gaps in r²SCAN are under 1.5 eV, CdSe's r was 0.9 times the measured one, GaAs's 1.4 times, and CuCl's had the wrong sign."}, "notes": ["r is in Voigt's notation, with x, y and z along a, b and c. Symmetry gives the entries that aren't listed, and all change sign in the inverted crystal.", "Each largest value is over all polarisations of the light and directions of the field. The field's sense, which isn't given, is the one that makes r positive, and its parts' signs follow that.", "A field E changes the refractive index n by −n³rE/2.", "A direction in square brackets is a lattice vector's."], "caution": "The crystal's structure or ground state is in some doubt; see the notes after the results.", "values": {"largest_r_pm_per_V": 2.79, "largest_n3r_pm_per_V": 83.4, "largest_n3r_over_the_permittivity_along_the_field_pm_per_V": 6.67, "of_the_largest_r": {"light_polarised": "along [111]", "field": "along [111]", "electrons_part_pm_per_V": 3.67, "ions_part_pm_per_V": -0.88, "clamped_permittivity_along_the_field": 12.5, "vibrations_that_give_most": [{"frequency_cm-1": 300, "part_pm_per_V": -0.88, "kinetic_energy": "79% on P and 21% on In"}]}, "r_pm_per_V": {"r41": -2.42}, "electrons_parts_pm_per_V": {"r41": -3.18}, "ions_parts_pm_per_V": {"r41": 0.76}, "refractive_index": 3.102}, "measured": ["Measured: refractive index 3.1.", "Measured: refractive index 3.17 (at 1500 nm).", "Measured: refractive index 3.29 (at 1000 nm)."], "structure": {"cell": {"a": 5.886}, "sites": [["In", "4a", 0, 0, 0], ["P", "4c", 0.25, 0.25, 0.25]], "relaxed_in": "r²SCAN+rVV10", "starting_structure": "a measured one from the Crystallography Open Database"}, "ground_state": {"method": "r²SCAN+rVV10", "program": "dft", "energy_above_hull_meV_per_atom": 0, "magnetic_order": "none"}, "notes_on_the_results": {"notes": ["The electrons' response keeps r²SCAN's own gap, which is about 1.1 eV on its k-mesh, though a mesh can miss the band edges. The cell is clamped, as above its acoustic resonances, so the part that a piezoelectric strain adds is left out.", "The product n³r is largest for about the same light and field as r.", "The ratio of n³r to the clamped permittivity along the field is largest for about the same light and field as r.", "The remaining notes are on the crystal's structure and ground state.", "At its size, the gap in r²SCAN+rVV10 is typically 20 to 40% too narrow, by our tests, and can be under half the real one."]}, "run_times": {"this_property": ["r²SCAN DFPT Raman tensors and χ⁽²⁾ with their ground state (2 atoms, 6×6×6 k-mesh, 8×8×8 k-mesh for the field's response in a reduced basis): 44 s on 16 vCPUs (Intel Xeon).", "r²SCAN+rVV10 finite-difference Γ-point phonons with their ground state (2 atoms, 432 k-points): 15 s on 4 vCPUs (Intel Xeon).", "r²SCAN DFPT permittivity and Born charges with their ground state (2 atoms, 432 k-points, 1,536-point k-mesh for the field's response in a reduced basis): 64 s on 4 vCPUs (Intel Xeon).", "Together these used 17 vCPU-minutes."]}}